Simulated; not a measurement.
{"formula": "BaAgCmTe3", "space_group": "Cmcm", "property": "refractive index and optical absorption", "method": {"name": "r²SCAN+rVV10 by independent particles, moved to HSE06's gap, without excitons, local fields, phonons or spin–orbit coupling", "program": "dft", "known_error": "We have no test on magnets, and in our tests on 54 other crystals with direct gaps over 1.2 eV, it missed the refractive index measured below the gap by 3% on average."}, "notes": ["In a magnet one shift for all transitions is crude, and those within an ion's own shell, which colour many such crystals, are missing. If p, d or f levels of Cm and Te form a band edge, spin–orbit coupling mixes them, which can brighten a weak or forbidden transition, though not one that parity forbids, and can shrink the spread between polarisations. r²SCAN+rVV10 misplaces the f levels of Cm, so the transitions from or to them are unreliable.", "The onsets share the error of HSE06's gap. We have no test on such magnets, and in our tests on four magnetic dioxides of actinides HSE06 missed the measured gap by 0.3 eV on average.", "The remaining notes are on the crystal's structure and ground state.", "Nearly all the compounds of Cm from which the hull is built are copies of like elements' compounds, so a missing competing phase is likelier than usual.", "Without spin–orbit coupling, a narrow gap in r²SCAN+rVV10 of a compound of Sb, Te, Hg or Tl can be too wide as well as too narrow.", "With spin–orbit coupling a gap in r²SCAN+rVV10 is usually too narrow, so it needn't be nearer the real one than the gap without.", "r²SCAN+rVV10 can choose the wrong magnetic order, or give one to a crystal that really has none."], "caution": "Some of these results are doubtful; see the notes after them.", "values": {"refractive_index_at_long_wavelengths": 2.85, "electronic_permittivity": 8.14, "refractive_index_at_589_nm": 3.32, "refractive_index_at_589_nm_by_polarisation": {"along a": 3.33, "along b": 3.28, "along c": 3.36}, "birefringence_at_long_wavelengths": 0.072, "birefringence_at_589_nm": 0.077, "abbe_number": null, "onset_of_direct_absorption_at_1_per_μm_eV": 2.06, "onset_above_band_gap_eV": 0.62, "onset_of_direct_absorption_at_10_per_μm_eV": 2.57, "direct_absorption_at_589_nm_per_μm": 1.3, "efficiency_of_an_ideal_solar_cell_0.5_μm_thick_by_direct_absorption_percent": 16.1}, "structure": {"cell": {"a": 4.539, "b": 15.009, "c": 11.525}, "sites": [["Ag", "4c", 0, 0.4693, 0.25], ["Ba", "4c", 0, 0.7543, 0.25], ["Cm", "4a", 0, 0, 0], ["Te", "4c", 0, 0.0805, 0.25], ["Te", "8f", 0, 0.3594, 0.0542]], "relaxed_in": "r²SCAN+rVV10", "starting_structure": "a guess, made by putting other elements into another crystal's structure, with its cell estimated from like compounds, by learned potentials and a fit to DFT's volumes"}, "ground_state": {"method": "r²SCAN+rVV10", "program": "dft", "energy_above_hull_meV_per_atom": 0, "magnetic_order": "antiferromagnetic"}, "notes_on_the_results": {"notes": ["Every transition is moved up by 0.29 eV, which makes the least direct gap 1.70 eV, as in HSE06. The band gap in HSE06 is 1.43 eV, and without phonons nothing is absorbed between the two.", "The transition across r²SCAN+rVV10's least direct gap is weak: its Kane energy 2|p|²/m is 0.04 eV, as a mean over polarisations (0.00 along a, 0.00 along b and 0.12 along c). The first transition at that point whose mean Kane energy is 1 eV or more lies 0.85 eV higher.", "Direct absorption that is under 1 per μm, but can still matter in a thick piece, begins at the least direct gap of 1.70 eV.", "Some polarisation reaches 1 per μm at 1.85 eV, and at 2.22 eV all of them do, a spread of 0.38 eV. By axis, it is first reached at 1.85 eV along a, 2.10 eV along b and 2.22 eV along c.", "Up to 9 eV, the mean ε₂, smoothed by 0.1 eV, has a peak of 13 at 4.4 eV.", "Light of 589 nm lies above the direct gap, so the index there is the real part of a complex one, which we haven't tested and which can change fast with the wavelength. The mean index rises by 0.3941 from 656 to 486 nm, for an Abbe number of 5.9, which doesn't count, since the crystal absorbs at or near those wavelengths.", "Sunlight (AM1.5G) offers 31.5 mA/cm² above the band gap of 1.43 eV, of which a film 500 nm thick on a mirror, with no reflection at its front, absorbs 15.6 by direct transitions. With only the radiative loss of a perfect absorber with that gap, a film's efficiency would be 16.1%.", "Spin–orbit coupling, which is left out, narrows the band gap by an estimated 0.27 eV, and may move the onsets by as much. The absorption at 589 nm could then be much stronger.", "The remaining notes are on the crystal's structure and ground state.", "The ground state's band edges weren't searched for again with spin–orbit coupling, so its gap with that may be too wide."]}, "run_times": {"this_property": ["HSE06 single point with band energies (24 atoms, 12 k-points, bands at 5 k-points, spin-polarised): 13 min on 32 vCPUs (Intel Xeon).", "PBEsol+U single point (24 atoms, 4 k-points, spin-polarised): 55 s on 4 vCPUs (Intel Xeon).", "HSE06 single point (24 atoms, 12 k-points, spin-polarised): 6.9 min on 32 vCPUs (Intel Xeon).", "r²SCAN+rVV10 single point with independent-particle optics, 2 runs (24 atoms, 72 k-points, spin-polarised): 7.1 min (1 k-point for the optics, 107 empty bands) and 1.8 h (203 empty bands, k·p interpolation between the k-points) on 16 vCPUs (Intel Xeon).", "Together these used 42 vCPU-hours."]}}